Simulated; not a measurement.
{"material": "TiCu on SiGe(001)", "family": "metallic compounds on silicon and germanium", "design": {"semiconductor": "SiGe", "face": "(001)", "contact": "TiCu"}, "name": "TiCu on SiGe(001)", "semiconductor": "SiGe", "semiconductor_face": "(001)", "contact": "TiCu", "contact_structure": "relaxed from COD 1524654", "contact_space_group": "P4/nmm", "spin": "none, so any magnetic order is left out", "terminating_element": null, "segregated_element": null, "method": "Periodic cells of alternating semiconductor and contact, each with two interfaces and its own orientation of the contact, which takes the strain. The learned potential PET-MAD chose each cell's endings and arrangement. Our DFT code then relaxed all but the semiconductor's middle in r²SCAN (PAW, 480 eV). A barrier joins r²SCAN's Fermi level to the bulk's HSE06 band edges through the electrostatic potential in that middle, with spin–orbit coupling in the valence edge. It and the interface energy are means of the cell's two interfaces. The interface energy is against the bulk semiconductor and the strained contact, whose strain energy is the learned potential's, at the chemical potentials given, which are in the middle of any range that is left free, and against the pure element for any added atoms. That with no reservoir has each cell at the potentials that favour it least, of those that the two crystals allow. A relaxation has settled once its forces are under 0.12 eV/Å and the next step promises under 0.03 eV, or once they are under 0.35 eV/Å and two steps have gained under 0.03 eV.", "check_against_measurements": {"summary": "This method failed its comparison with measurements on such contacts. Against published barriers of 12 compound contacts on Si and Ge, half of them sputtered nitrides and most with one reading, it was 0.30 eV off (root mean square). The difference between two contacts was 0.36 eV off, which is worse than the 0.26 eV of predicting none, and had the right sign in only 7 of 18 pairs that differ by 0.2 eV or more. Three of the nitrides, including the worst miss, had an amorphous layer at the interface, which the calculation lacks, but it fails without them too. SiGe and interface energies are unchecked. So these values are this method's, and aren't known to be a real contact's.", "properties": {}}, "notes": ["every interface is clean and at 0 K; the search lets the outer 3 to 4 Å of each crystal mix, which for a reactive metal can take up most or all of the contact, as that may be only 11 Å thick", "the search is short and can miss the lowest arrangement, and the barriers have no image lowering or band bending", "the k-mesh is shifted to leave out the zone's centre, so states at a band's very edge aren't sampled; a negative barrier means that the Fermi level lies in the band, and its size is rough", "VASP supplied the band edges' small steps from the k-mesh to the true extrema, and the spin–orbit shift", "SiGe is an ordered crystal, which stands for the alloy with equal parts"], "caution": "Some of these results are doubtful; see the notes after them.", "electron_barrier_eV": 0.53, "hole_barrier_eV": 0.5, "hse06_band_gap_eV": 1.03, "interface_energy_J_per_m2": -0.24, "interface_energy_with_no_reservoir_J_per_m2": 0.05, "values_are": "means over the cells", "cells_without_a_result": 0, "barrier_standard_error_eV": 0.14, "barrier_standard_error_is": "from the 0.14 eV by which such a contact's cells usually scatter", "chemical_potentials_against_the_elements_eV": {"Si": 0.01, "Ge": 0.01, "Ti": -0.15, "Cu": -0.15}, "cells": [{"contact_face": "(001)", "contact_strains_percent": [-0.0, -0.0], "area_angstrom2": 76.9, "formula": "Cu32Ge45Si42Ti49", "electron_barrier_eV": 0.53, "hole_barrier_eV": 0.5, "interface_energy_J_per_m2": -0.24, "depth_of_the_deepest_atom_whose_bonding_differs_from_the_bulks_angstrom": 5.6, "k_mesh": [4, 4, 1], "largest_force_eV_per_angstrom": 0.062, "relaxation_settled": true, "thickest_mixed_layer_angstrom": 3.2, "contact_atoms": 81, "contact_atoms_over_3.6_angstrom_from_the_semiconductors": 41, "structure_from_the_learned_potential": {"lattice_angstrom": [[3.921, 7.841, 0.0], [-7.841, 3.921, 0.0], [-0.944, 3.314, 38.373]], "species": ["Cu", "Cu", "Cu", "Cu", "Cu", "Cu", "Cu", "Cu", "Ti", "Ti", "Ti", "Ti", "Ti", "Ti", "Ti", "Ti", "Ge", "Ge", "Ge", "Ge", "Ti", "Ti", "Ti", "Ti", "Ti", "Ti", "Si", "Ti", "Ti", "Si", "Ge", "Ti", "Ti", "Si", "Si", "Si", "Ge", "Ge", "Ge", "Ge", "Ge", "Si", "Si", "Si", "Si", "Si", "Ge", "Ge", "Ge", "Ge", "Ge", "Si", "Si", "Si", "Si", "Si", "Ge", "Ge", "Ge", "Ge", "Ge", "Si", "Si", "Si", "Si", "Si", "Ge", "Ge", "Ge", "Ge", "Ge", "Si", "Si", "Si", "Si", "Si", "Ge", "Ge", "Ge", "Ge", "Ge", "Si", "Si", "Si", "Si", "Si", "Ge", "Ge", "Ge", "Ge", "Ge", "Si", "Si", "Si", "Si", "Si", "Si", "Ge", "Ge", "Ge", "Ge", "Ge", "Si", "Si", "Ti", "Si", "Ge", "Ge", "Si", "Ge", "Ge", "Ge", "Ti", "Ti", "Ti", "Ti", "Ti", "Ti", "Si", "Si", "Ti", "Ti", "Ti", "Ti", "Ti", "Ti", "Ti", "Ti", "Cu", "Cu", "Cu", "Cu", "Cu", "Cu", "Cu", "Cu", "Cu", "Cu", "Cu", "Cu", "Cu", "Cu", "Cu", "Cu", "Ti", "Ti", "Ti", "Ti", "Ti", "Ti", "Ti", "Ti", "Ti", "Ti", "Ti", "Ti", "Ti", "Ti", "Ti", "Ti", "Cu", "Cu", "Cu", "Cu", "Cu", "Cu", "Cu", "Cu"], "cartesian_positions_angstrom": [[-1.374, 3.942, -17.801], [0.555, 7.877, -17.77], [-2.543, 6.957, -17.757], [-5.381, 5.838, -17.696], [-0.719, 0.786, -17.726], [-3.507, 9.722, -17.658], [1.454, 4.66, -17.651], [-4.705, 3.116, -17.567], [-0.485, 5.972, -16.531], [-2.623, 2.037, -16.466], [-3.237, 4.928, -16.347], [0.295, 2.661, -16.336], [-1.481, 8.852, -16.251], [2.383, 6.789, -16.06], [-4.344, 7.864, -15.929], [-6.857, 3.517, -15.677], [-5.407, 5.507, -15.255], [1.142, 4.777, -14.977], [-2.128, 6.796, -14.706], [-1.235, 1.28, -14.518], [-4.081, 2.939, -14.409], [0.341, 7.684, -14.346], [-1.347, 4.158, -14.391], [-2.745, 9.231, -13.71], [0.839, 2.424, -13.403], [-4.1, 6.094, -13.158], [-5.936, 3.977, -13.1], [3.4, 7.492, -12.65], [1.947, 5.02, -12.609], [-2.852, 4.145, -12.332], [-0.64, 9.136, -12.285], [-1.623, 6.539, -12.01], [-2.019, 1.891, -11.969], [0.989, 7.329, -11.862], [-0.41, 3.995, -11.834], [-3.802, 7.962, -11.58], [0.144, 1.544, -10.657], [-3.983, 5.494, -10.47], [-3.947, 10.077, -10.414], [-3.947, 2.72, -10.25], [0.158, 5.746, -10.208], [-1.889, 1.94, -9.161], [-5.923, 5.818, -9.061], [-1.991, 5.903, -9.093], [-1.981, 9.886, -9.017], [2.077, 5.85, -8.861], [-1.904, 3.9, -7.71], [-1.966, 7.874, -7.682], [1.928, 7.89, -7.629], [-5.872, 7.762, -7.609], [-5.916, 3.935, -7.57], [-0.026, 7.85, -6.249], [-3.886, 3.922, -6.272], [-3.905, 7.825, -6.244], [-0.036, 0.015, -6.223], [-0.002, 3.916, -6.244], [-3.921, 1.96, -4.852], [-3.921, 5.881, -4.852], [-3.921, 9.802, -4.852], [0.0, 1.96, -4.852], [0.0, 5.881, -4.852], [1.96, 5.881, -3.465], [-1.96, 1.96, -3.465], [-1.96, 5.881, -3.465], [-1.96, 9.802, -3.465], [-5.881, 5.881, -3.465], [1.96, 7.841, -2.079], [-1.96, 3.921, -2.079], [-1.96, 7.841, -2.079], [-5.881, 3.921, -2.079], [1.96, 3.921, -2.079], [-3.921, 7.841, -0.693], [0.0, 0.0, -0.693], [0.0, 3.921, -0.693], [0.0, 7.841, -0.693], [-3.921, 3.921, -0.693], [-3.921, 9.802, 0.693], [0.0, 1.96, 0.693], [0.0, 5.881, 0.693], [-3.921, 1.96, 0.693], [-3.921, 5.881, 0.693], [-1.96, 5.881, 2.079], [-1.96, 9.802, 2.079], [-5.881, 5.881, 2.079], [1.96, 5.881, 2.079], [-1.96, 1.96, 2.079], [-1.96, 7.841, 3.465], [-5.881, 3.921, 3.465], [1.96, 3.921, 3.465], [1.96, 7.841, 3.465], [-1.96, 3.921, 3.465], [0.0, 3.921, 4.852], [0.0, 7.841, 4.852], [-3.921, 3.921, 4.852], [-3.921, 7.841, 4.852], [0.0, 0.0, 4.852], [2.193, 6.684, 7.131], [0.015, 5.897, 6.155], [-4.06, 1.982, 6.331], [-3.956, 5.878, 6.307], [-3.457, 9.818, 6.204], [0.142, 1.913, 6.27], [-1.916, 5.918, 7.604], [-1.916, 1.219, 7.382], [-4.67, 8.221, 8.001], [-5.902, 5.836, 8.023], [0.922, 5.361, 8.64], [-4.669, 2.936, 8.648], [-3.204, 9.964, 9.125], [-2.451, 7.633, 9.194], [-1.571, 4.247, 9.269], [-0.499, 1.214, 9.354], [-3.828, 5.552, 10.056], [0.822, 3.311, 10.164], [2.453, 6.784, 10.224], [-2.702, 2.193, 10.24], [-6.248, 4.12, 10.314], [-0.538, 6.47, 10.411], [-4.642, 8.136, 10.804], [-1.239, 9.23, 10.888], [-1.581, 4.325, 11.916], [-0.523, 1.268, 11.982], [-2.522, 7.267, 12.06], [-3.397, 10.051, 12.093], [-5.468, 6.164, 12.218], [0.61, 8.116, 12.213], [1.315, 5.235, 12.223], [-4.334, 3.436, 12.206], [0.324, 3.249, 13.491], [-2.422, 2.311, 13.49], [-0.672, 6.222, 13.515], [-6.466, 4.178, 13.522], [2.573, 7.11, 13.545], [-1.341, 9.213, 13.57], [-3.391, 5.4, 13.584], [-4.506, 8.176, 13.596], [-0.532, 1.285, 14.782], [-3.369, 10.057, 14.83], [-4.386, 3.387, 14.806], [0.553, 8.088, 14.807], [1.352, 5.248, 14.81], [-5.503, 6.196, 14.813], [-2.476, 7.35, 14.824], [-1.554, 4.246, 14.79], [-2.48, 2.264, 16.231], [2.462, 7.155, 16.255], [-6.401, 4.259, 16.248], [-1.417, 9.192, 16.251], [-0.548, 6.2, 16.237], [0.407, 3.271, 16.236], [-4.469, 8.187, 16.254], [-3.475, 5.311, 16.244], [-0.514, 1.302, 17.984], [-3.419, 10.156, 17.962], [-4.397, 3.328, 17.951], [0.467, 8.113, 17.962], [1.441, 5.209, 17.976], [-5.479, 6.275, 17.977], [-2.444, 7.237, 17.927], [-1.575, 4.234, 17.959], [-2.514, 2.122, 19.439], [2.42, 7.191, 19.405], [-6.316, 4.335, 19.438], [-1.418, 9.225, 19.322], [-0.512, 6.07, 19.394], [0.338, 3.328, 19.455], [-4.371, 8.168, 19.404], [-3.54, 5.401, 19.361]]}, "structure_relaxed_in_r2scan": {"lattice_angstrom": [[3.921, 7.841, 0.0], [-7.841, 3.921, 0.0], [-0.973, 3.344, 38.357]], "species": ["Cu", "Cu", "Cu", "Cu", "Cu", "Cu", "Cu", "Cu", "Ti", "Ti", "Ti", "Ti", "Ti", "Ti", "Ti", "Ti", "Ge", "Ge", "Ge", "Ge", "Ti", "Ti", "Ti", "Ti", "Ti", "Ti", "Si", "Ti", "Ti", "Si", "Ge", "Ti", "Ti", "Si", "Si", "Si", "Ge", "Ge", "Ge", "Ge", "Ge", "Si", "Si", "Si", "Si", "Si", "Ge", "Ge", "Ge", "Ge", "Ge", "Si", "Si", "Si", "Si", "Si", "Ge", "Ge", "Ge", "Ge", "Ge", "Si", "Si", "Si", "Si", "Si", "Ge", "Ge", "Ge", "Ge", "Ge", "Si", "Si", "Si", "Si", "Si", "Ge", "Ge", "Ge", "Ge", "Ge", "Si", "Si", "Si", "Si", "Si", "Ge", "Ge", "Ge", "Ge", "Ge", "Si", "Si", "Si", "Si", "Si", "Si", "Ge", "Ge", "Ge", "Ge", "Ge", "Si", "Si", "Ti", "Si", "Ge", "Ge", "Si", "Ge", "Ge", "Ge", "Ti", "Ti", "Ti", "Ti", "Ti", "Ti", "Si", "Si", "Ti", "Ti", "Ti", "Ti", "Ti", "Ti", "Ti", "Ti", "Cu", "Cu", "Cu", "Cu", "Cu", "Cu", "Cu", "Cu", "Cu", "Cu", "Cu", "Cu", "Cu", "Cu", "Cu", "Cu", "Ti", "Ti", "Ti", "Ti", "Ti", "Ti", "Ti", "Ti", "Ti", "Ti", "Ti", "Ti", "Ti", "Ti", "Ti", "Ti", "Cu", "Cu", "Cu", "Cu", "Cu", "Cu", "Cu", "Cu"], "cartesian_positions_angstrom": [[-1.401, 3.904, -17.775], [0.568, 7.807, -17.717], [-2.511, 6.915, -17.751], [-5.385, 5.785, -17.671], [-0.647, 0.791, -17.72], [-3.498, 9.658, -17.666], [1.486, 4.714, -17.634], [-4.568, 3.044, -17.609], [-0.502, 5.923, -16.482], [-2.582, 1.98, -16.452], [-3.246, 4.909, -16.302], [0.312, 2.692, -16.319], [-1.446, 8.818, -16.251], [2.472, 6.798, -16.022], [-4.314, 7.84, -15.98], [-6.666, 3.56, -15.928], [-5.398, 5.577, -15.208], [1.202, 4.769, -14.965], [-2.123, 6.818, -14.654], [-1.227, 1.327, -14.472], [-4.041, 2.903, -14.407], [0.4, 7.734, -14.375], [-1.326, 4.177, -14.384], [-2.77, 9.311, -13.816], [0.859, 2.464, -13.384], [-4.096, 6.123, -13.104], [-5.923, 3.99, -13.174], [3.395, 7.532, -12.637], [2.093, 5.019, -12.592], [-2.856, 4.149, -12.323], [-0.706, 9.087, -12.278], [-1.602, 6.49, -11.984], [-2.07, 1.892, -11.962], [0.972, 7.324, -11.876], [-0.42, 3.998, -11.85], [-3.655, 7.973, -11.554], [0.1, 1.612, -10.651], [-3.99, 5.438, -10.439], [-3.959, 10.076, -10.419], [-3.976, 2.71, -10.243], [0.137, 5.747, -10.202], [-1.921, 1.954, -9.129], [-5.94, 5.834, -9.037], [-2.01, 5.912, -9.048], [-2.009, 9.861, -9.002], [2.083, 5.843, -8.87], [-1.911, 3.908, -7.685], [-1.98, 7.866, -7.657], [1.916, 7.883, -7.632], [-5.874, 7.778, -7.594], [-5.933, 3.93, -7.574], [-0.032, 7.85, -6.243], [-3.903, 3.923, -6.266], [-3.91, 7.826, -6.23], [-0.049, 0.012, -6.219], [-0.002, 3.916, -6.232], [-3.921, 1.96, -4.852], [-3.921, 5.881, -4.852], [-3.921, 9.802, -4.852], [0.0, 1.96, -4.852], [0.0, 5.881, -4.852], [1.96, 5.881, -3.465], [-1.96, 1.96, -3.465], [-1.96, 5.881, -3.465], [-1.96, 9.802, -3.465], [-5.881, 5.881, -3.465], [1.96, 7.841, -2.079], [-1.96, 3.921, -2.079], [-1.96, 7.841, -2.079], [-5.881, 3.921, -2.079], [1.96, 3.921, -2.079], [-3.921, 7.841, -0.693], [0.0, 0.0, -0.693], [0.0, 3.921, -0.693], [0.0, 7.841, -0.693], [-3.921, 3.921, -0.693], [-3.921, 9.802, 0.693], [0.0, 1.96, 0.693], [0.0, 5.881, 0.693], [-3.921, 1.96, 0.693], [-3.921, 5.881, 0.693], [-1.96, 5.881, 2.079], [-1.96, 9.802, 2.079], [-5.881, 5.881, 2.079], [1.96, 5.881, 2.079], [-1.96, 1.96, 2.079], [-1.96, 7.841, 3.465], [-5.881, 3.921, 3.465], [1.96, 3.921, 3.465], [1.96, 7.841, 3.465], [-1.96, 3.921, 3.465], [0.0, 3.921, 4.852], [0.0, 7.841, 4.852], [-3.921, 3.921, 4.852], [-3.921, 7.841, 4.852], [0.0, 0.0, 4.852], [2.153, 6.695, 7.169], [0.012, 5.904, 6.154], [-3.979, 1.978, 6.318], [-3.991, 5.854, 6.338], [-3.548, 9.817, 6.212], [0.135, 1.918, 6.28], [-1.906, 5.876, 7.586], [-1.899, 1.247, 7.457], [-4.685, 8.217, 7.997], [-5.941, 5.813, 8.025], [0.926, 5.363, 8.702], [-4.62, 2.824, 8.634], [-3.199, 9.931, 9.135], [-2.469, 7.611, 9.192], [-1.55, 4.207, 9.283], [-0.468, 1.218, 9.411], [-3.79, 5.499, 10.085], [0.895, 3.315, 10.118], [2.459, 6.818, 10.245], [-2.706, 2.148, 10.25], [-6.206, 4.107, 10.272], [-0.532, 6.471, 10.428], [-4.614, 8.132, 10.783], [-1.252, 9.2, 10.879], [-1.554, 4.301, 11.947], [-0.504, 1.278, 12.013], [-2.528, 7.251, 12.071], [-3.409, 10.059, 12.073], [-5.443, 6.149, 12.201], [0.605, 8.117, 12.222], [1.334, 5.238, 12.207], [-4.347, 3.387, 12.208], [0.373, 3.248, 13.497], [-2.411, 2.309, 13.505], [-0.635, 6.228, 13.51], [-6.438, 4.189, 13.523], [2.554, 7.132, 13.537], [-1.404, 9.185, 13.562], [-3.391, 5.336, 13.566], [-4.488, 8.179, 13.581], [-0.514, 1.283, 14.782], [-3.398, 10.079, 14.819], [-4.395, 3.327, 14.82], [0.521, 8.125, 14.82], [1.387, 5.249, 14.813], [-5.458, 6.199, 14.814], [-2.481, 7.287, 14.822], [-1.518, 4.255, 14.782], [-2.463, 2.276, 16.243], [2.452, 7.174, 16.259], [-6.396, 4.255, 16.25], [-1.453, 9.176, 16.252], [-0.531, 6.201, 16.245], [0.442, 3.268, 16.238], [-4.455, 8.187, 16.253], [-3.456, 5.275, 16.252], [-0.51, 1.299, 17.972], [-3.439, 10.155, 17.95], [-4.402, 3.303, 17.952], [0.475, 8.137, 17.954], [1.441, 5.208, 17.967], [-5.451, 6.259, 17.96], [-2.458, 7.22, 17.924], [-1.518, 4.233, 17.95], [-2.498, 2.176, 19.437], [2.394, 7.163, 19.43], [-6.316, 4.317, 19.426], [-1.445, 9.195, 19.329], [-0.508, 6.14, 19.395], [0.382, 3.284, 19.488], [-4.387, 8.191, 19.396], [-3.496, 5.335, 19.341]]}}], "notes_on_the_results": {"notes": ["in its cell the two crystals have mixed, so the interface isn't abrupt: the barrier there is that of the mixed layer found, and not of the contact's own crystal and face, and the interface energy includes the heat of that reaction, as far as this thin cell and short search let it go", "the search could add or remove atoms at the chemical potentials given, as if from a reservoir, and the interface energy includes what that gained; had the two crystals been their only source, with pure elements left over, the same cells would give 0.05 J/m², or less if those elements reacted in turn"]}, "run_times": ["structure search with the learned potential PET-MAD, 2 runs (168 to 180 atoms): 656 to 876 s each on 16 vCPUs (AMD EPYC).", "r²SCAN relaxation in our DFT code (168 atoms): 280 s on 16 vCPUs (AMD EPYC).", "r²SCAN single point in our DFT code (168 atoms): 527 s on 60 vCPUs (AMD EPYC)."]}